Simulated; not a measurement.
{"molecule": "ZrCl(OH)", "what": "How chloro(hydroxo)zirconium ionises, takes up an electron and breaks into ions, in the gas", "formula": "HClOZr", "ligands": {"OH": "hydroxo"}, "about": "Each species is calculated as one molecule in vacuum, in its lowest form found. Molecules are chosen to fill series, and some have never been made.", "series": ["The ions of MCl(OH), in the gas", "The ions of Zr(OH)X, in the gas", "The ions of ZrClX, in the gas", "The ions of ZrClₙ(OH), in the gas", "The ions of ZrCl₂₋ₙ(OH)ₙ, in the gas", "The ions of ZrCl(OH)ₙ, in the gas", "Ions by the loss of Cl from MCl(OH), in the gas", "Ions by the loss of X from Zr(OH)X, in the gas", "Ions by the loss of Cl from ZrClX, in the gas", "Ions by the loss of Cl from ZrClₙ(OH), in the gas", "Ions by the loss of Cl from ZrCl(OH)ₙ, in the gas", "Ions by the loss of OH from MCl(OH), in the gas", "Ions by the loss of OH from Zr(OH)X, in the gas", "Ions by the loss of X from ZrClX, in the gas", "Ions by the loss of OH from ZrClₙ(OH), in the gas", "Ions by the loss of OH from ZrCl(OH)ₙ, in the gas"], "method": {"program": "PySCF 2.15.1, with density fitting. Our own code converges most of its orbitals, by direct minimisation, moves the atoms, and does some of its sums in a faster order.", "structures": "Relaxed in ωB97X-D3(BJ) and def2-TZVP (def2-SVP on C and H past 12 atoms), with core potentials beyond Kr, and with diffuse s and p functions for an anion. Differences of its forces gave the harmonic vibrations. Hirshfeld's charges and spins rest on spherical, spin-restricted Hartree–Fock atoms in their ground configurations, with fractional fillings.", "search": "A neutral's shapes, conformers and spins were searched with the learned potential OrbMol-v2, and then with DFT. Each ion was relaxed in its likely spins, first in def2-SVP, from the neutral's structure, from forms that the potential proposed and, with up to 8 atoms, from stretched and bent ones. It's the lowest form that any start reached, even if its bonds changed. Other isomers weren't searched for, and may lie lower.", "energies": "Differences of single points on those structures, with all electrons and scalar relativity (X2C), in x2c-TZVPPall with diffuse s, p and d functions (on H, x2c-TZVPall with a diffuse s). Each electronic state is the lowest found in ωB97X-D3(BJ), and the other methods start from it. Open shells are unrestricted, and so is a singlet where that was found to lower it. The main method is ωB97M-V, whose VV10 term is added after convergence, and B2GP-PLYP is a double hybrid. Each species has the spin that is lowest in ωB97M-V, unless all three other functionals put another lower. PBE0, and r²SCAN more so, tend to spread a hole or an extra electron too widely, which makes such ions too stable. An anion counts only if it holds its electron, in ωB97M-V and at its own structure, since the energy of one that doesn't depends on the basis.", "CCSD(T)": "On BHandHLYP's determinant of the same state, in x2c-QZVPPall with diffuse s to f functions (on H, x2c-TZVPPall with diffuse s and p). The empty orbitals are cut to the natural ones with fillings over about 10⁻⁴, and MP2 adds the rest. The valence is correlated, with the outer core of groups 1 to 12 and the filled d shell of groups 13 and 14. It isn't extrapolated to a complete basis.", "shared_terms": "Every method's value includes the same spin–orbit shift, from two-component X2C with Boettger's screening, in a split-valence basis, with 30% exact and 70% non-collinear Slater exchange, whose spin part is scaled where a transition metal's spin would otherwise change. In tests that scaling itself lowered a state by up to 0.14 eV (2% of an ionisation energy), and which states had it isn't recorded. The shift can also miss much of a degenerate level's lowering, which matters most in small radicals of heavy metals. Adiabatic values and thresholds are for 0 K, with the same unscaled zero-point energies. Vertical ones have none. An affinity is positive where the anion lies below the neutral.", "neutrals_whose_search_was_refined_in_PBE0-D3(BJ)_in_dft": ["Zr(OH)", "ZrCl", "OH"]}, "checks_against_measurements": ["On 24 measured vertical ionisation energies of transition metals' compounds (d⁰ and d¹⁰ halides and oxides, metallocenes and two carbonyls), ωB97M-V is off by a mean of 0.22 eV (2.3%), which passes the limit of 5% that was set beforehand, as do its trends. It had no case like this one, so this counts as unchecked.", "On 23 measured adiabatic ionisation energies of transition metals' compounds (small oxides, carbonyls, Cp compounds and three monofluorides), ωB97M-V is off by a mean of 0.22 eV (2.9%), which passes the limit of 5% that was set beforehand, as do its trends. It had no case like this one, so this counts as unchecked.", "On 36 measured adiabatic electron affinities of transition metals' compounds (mostly oxides and carbonyls, with only two halides), ωB97M-V is off by a mean of 0.20 eV (9.8%), which passes the limit of 12% that was set beforehand, as do its trends. It had no case like this one, so this counts as unchecked.", "On 14 measured vertical detachment energies (two thirds of them of metal halides' closed-shell anions), ωB97M-V is off by a mean of 0.13 eV (2.7%), but that is too few to judge. It gave no value for 1 more. Its mean signed error is -2.0%, and its largest is 0.22 eV. Its differences between related molecules are 17% off, and 5 of the 5 that are clearly not zero have the right sign. The other methods' mean errors are PBE0-D3(BJ) 11.1% on 14, r²SCAN-D4 15.0% on 14, B2GP-PLYP-D3(BJ) 5.4% on 14, CCSD(T) 1.2% on 14.", "On 16 measured thresholds of dissociative ionisation (of halomethanes, three hydrides and three carbonyls), ωB97M-V is off by a mean of 0.25 eV (2.1%), which passes the limit of 3% that was set beforehand, as do its trends. It had no case like this one, so this counts as unchecked.", "Vertical affinities and the other thresholds have no check of their own."], "check_of_the_search": "120 of these molecules, of up to 25 atoms, were drawn at random and calculated again from other starts, with twice the search. Of 63 main-group ones, 59 kept their ionisation energies and adiabatic affinity within 0.05 eV (about 0.5% of an ionisation energy), and in 1 a value changed by over 0.2 eV or only one search found the ion. Of 57 with a transition metal, 54 kept their ionisation energies and adiabatic affinity within 0.05 eV (about 0.5% of an ionisation energy), and in none a value changed by over 0.2 eV or only one search found the ion.", "check_in_a_second_code": "Psi4 1.11 repeated ωB97M-V's single points for 56 small molecules drawn at random, from its own first guess and with no search for the electronic state. Of 99 adiabatic ionisation energies and affinities, 88 agree within 0.02 eV (about 0.2% of an ionisation energy, or 1% of an affinity), and 9 differ by over 0.1 eV. In 8 of those Psi4's total energies are the higher, as they would be if it stopped in a higher state. The median difference is 0.3 meV. ", "doubts": ["Some of these results are doubtful; see the notes after them."], "ionisation": {"vertical_ionisation_energy": {"eV": {"ωB97M-V": 6.86, "PBE0-D3(BJ)": 7.01, "r²SCAN-D4": 7.05, "B2GP-PLYP-D3(BJ)": 6.96, "CCSD(T)": 7.03}, "agreement": "They agree on its sign, and span 0.19 eV (3% of ωB97M-V's).", "of_which_eV": {"spin–orbit": 0.0}}, "adiabatic_ionisation_energy": {"eV": {"ωB97M-V": 6.64, "PBE0-D3(BJ)": 6.69, "r²SCAN-D4": 6.67, "B2GP-PLYP-D3(BJ)": 6.69, "CCSD(T)": 6.72}, "agreement": "They agree on its sign, and span 0.08 eV (1% of ωB97M-V's).", "of_which_eV": {"zero-point": 0.01, "spin–orbit": 0.01}}, "the_ion's_relaxation_from_the_neutral's_structure_in_ωB97M-V_eV": -0.24, "the_orbital_that_is_emptied_in_ωB97M-V": {"percent_on": {"Zr 4d": 90, "beyond the free atoms' filled and partly filled shells": 7}, "rms_radius_Å": 1.4, "without_that_electron_it_is_a": "doublet"}}, "attachment": {"vertical_electron_affinity": {"eV": {"ωB97M-V": 0.97, "PBE0-D3(BJ)": 0.78, "r²SCAN-D4": 0.77, "B2GP-PLYP-D3(BJ)": 0.88, "CCSD(T)": 1.04}, "agreement": "They agree on its sign, and span 0.27 eV (28% of ωB97M-V's).", "of_which_eV": {"spin–orbit": 0.02}}, "adiabatic_electron_affinity": {"eV": {"ωB97M-V": 1.09, "PBE0-D3(BJ)": 0.84, "r²SCAN-D4": 0.85, "B2GP-PLYP-D3(BJ)": 1.03, "CCSD(T)": 1.15}, "agreement": "They agree on its sign, and span 0.31 eV (28% of ωB97M-V's).", "of_which_eV": {"zero-point": 0.02, "spin–orbit": 0.02}}, "anion's_vertical_detachment_energy": {"eV": {"ωB97M-V": 1.14, "PBE0-D3(BJ)": 0.91, "r²SCAN-D4": 0.9, "B2GP-PLYP-D3(BJ)": 1.05, "CCSD(T)": 1.18}, "agreement": "They agree on its sign, and span 0.28 eV (25% of ωB97M-V's).", "of_which_eV": {"spin–orbit": 0.02}}, "the_ion's_relaxation_from_the_neutral's_structure_in_ωB97M-V_eV": -0.11, "the_extra_electron's_orbital_in_the_relaxed_anion_in_ωB97M-V": {"percent_on": {"Zr 5s": 68, "Zr 4d": 27, "beyond the free atoms' filled and partly filled shells": 5}, "rms_radius_Å": 2.4, "without_that_electron_it_is_a": "triplet"}}, "breaking": {"a_threshold_is": "The least energy that an electron has to bring, for two parts at rest in their lowest forms. An ion can appear later than that, since no barrier or rate of breaking is calculated, and attachment happens only at the molecule's resonances, which aren't calculated either. A negative threshold means that the step gives out energy. To break a bond into neutrals or an ion pair, an electron usually has to excite the molecule first, which can take several eV more than the energy given. Only the breaks that are listed were calculated, and another, such as one within a ligand or the loss of H2 or HX, may need less.", "breaks": [{"parts": [{"species": "Zr(OH)", "name": "hydroxozirconium", "spins": {"Zr(OH)": "doublet", "Zr(OH)⁺": "triplet", "Zr(OH)⁻": "triplet"}, "in_ωB97M-V_eV": {"adiabatic ionisation energy": 6.21, "adiabatic electron affinity": 0.44}}, {"species": "Cl", "name": "chlorine atom", "spins": {"Cl": "doublet", "Cl⁺": "triplet", "Cl⁻": "singlet"}, "in_ωB97M-V_eV": {"adiabatic ionisation energy": 12.99, "adiabatic electron affinity": 3.59}}], "thresholds": [{"bond dissociation energy at 0 K": "ZrCl(OH) → Zr(OH) + Cl", "eV": {"ωB97M-V": 5.12, "PBE0-D3(BJ)": 5.37, "r²SCAN-D4": 5.42, "B2GP-PLYP-D3(BJ)": 5.24, "CCSD(T)": 5.03}, "agreement": "They agree on its sign, and span 0.39 eV (8% of ωB97M-V's).", "of_which_eV": {"zero-point": -0.04, "spin–orbit": -0.07}}, {"dissociative ionisation": "e⁻ + ZrCl(OH) → Zr(OH)⁺ + Cl + 2 e⁻", "eV": {"ωB97M-V": 11.33, "PBE0-D3(BJ)": 11.35, "r²SCAN-D4": 11.42, "B2GP-PLYP-D3(BJ)": 11.37, "CCSD(T)": 11.38}, "agreement": "They agree on its sign, and span 0.09 eV (1% of ωB97M-V's).", "of_which_eV": {"zero-point": -0.02, "spin–orbit": -0.04}, "dissociation_energy_of_ZrCl(OH)⁺_into_these_in_ωB97M-V_eV": 4.69}, {"dissociative ionisation": "e⁻ + ZrCl(OH) → Zr(OH) + Cl⁺ + 2 e⁻", "eV": {"ωB97M-V": 18.11, "PBE0-D3(BJ)": 18.34, "r²SCAN-D4": 18.44, "B2GP-PLYP-D3(BJ)": 18.13, "CCSD(T)": 17.93}, "agreement": "They agree on its sign, and span 0.51 eV (3% of ωB97M-V's).", "of_which_eV": {"zero-point": -0.04, "spin–orbit": -0.04}, "dissociation_energy_of_ZrCl(OH)⁺_into_these_in_ωB97M-V_eV": 11.47}, {"dissociative attachment": "e⁻ + ZrCl(OH) → Zr(OH)⁻ + Cl", "eV": {"ωB97M-V": 4.69, "PBE0-D3(BJ)": 4.73, "r²SCAN-D4": 4.81, "B2GP-PLYP-D3(BJ)": 4.87, "CCSD(T)": 4.6}, "agreement": "They agree on its sign, and span 0.27 eV (6% of ωB97M-V's).", "of_which_eV": {"zero-point": -0.07, "spin–orbit": -0.03}, "dissociation_energy_of_ZrCl(OH)⁻_into_these_in_ωB97M-V_eV": 5.77}, {"dissociative attachment": "e⁻ + ZrCl(OH) → Zr(OH) + Cl⁻", "eV": {"ωB97M-V": 1.53, "PBE0-D3(BJ)": 1.85, "r²SCAN-D4": 1.85, "B2GP-PLYP-D3(BJ)": 1.73, "CCSD(T)": 1.51}, "agreement": "They agree on its sign, and span 0.34 eV (22% of ωB97M-V's).", "of_which_eV": {"zero-point": -0.04, "spin–orbit": -0.03}, "dissociation_energy_of_ZrCl(OH)⁻_into_these_in_ωB97M-V_eV": 2.62}, {"ion pair": "e⁻ + ZrCl(OH) → Zr(OH)⁺ + Cl⁻ + e⁻", "eV": {"ωB97M-V": 7.75, "PBE0-D3(BJ)": 7.83, "r²SCAN-D4": 7.85, "B2GP-PLYP-D3(BJ)": 7.86, "CCSD(T)": 7.86}, "agreement": "They agree on its sign, and span 0.11 eV (1% of ωB97M-V's).", "of_which_eV": {"zero-point": -0.02, "spin–orbit": 0.0}}]}, {"parts": [{"species": "ZrCl", "name": "zirconium monochloride", "spins": {"ZrCl": "quartet", "ZrCl⁺": "triplet", "ZrCl⁻": "triplet"}, "in_ωB97M-V_eV": {"adiabatic ionisation energy": 6.52, "adiabatic electron affinity": 1.13}}, {"species": "OH", "name": "hydroxyl radical", "spins": {"OH": "doublet", "OH⁺": "triplet", "OH⁻": "singlet"}, "in_ωB97M-V_eV": {"adiabatic ionisation energy": 12.98, "adiabatic electron affinity": 1.7}}], "thresholds": [{"bond dissociation energy at 0 K": "ZrCl(OH) → ZrCl + OH", "eV": {"ωB97M-V": 5.67, "PBE0-D3(BJ)": 5.51, "r²SCAN-D4": 5.51, "B2GP-PLYP-D3(BJ)": 5.78, "CCSD(T)": 5.84}, "agreement": "They agree on its sign, and span 0.33 eV (6% of ωB97M-V's).", "of_which_eV": {"zero-point": -0.11, "spin–orbit": 0.0}}, {"dissociative ionisation": "e⁻ + ZrCl(OH) → ZrCl⁺ + OH + 2 e⁻", "eV": {"ωB97M-V": 12.19, "PBE0-D3(BJ)": 12.13, "r²SCAN-D4": 12.18, "B2GP-PLYP-D3(BJ)": 12.24, "CCSD(T)": 12.32}, "agreement": "They agree on its sign, and span 0.19 eV (2% of ωB97M-V's).", "of_which_eV": {"zero-point": -0.11, "spin–orbit": 0.0}, "dissociation_energy_of_ZrCl(OH)⁺_into_these_in_ωB97M-V_eV": 5.55}, {"dissociative ionisation": "e⁻ + ZrCl(OH) → ZrCl + OH⁺ + 2 e⁻", "eV": {"ωB97M-V": 18.64, "PBE0-D3(BJ)": 18.46, "r²SCAN-D4": 18.5, "B2GP-PLYP-D3(BJ)": 18.71, "CCSD(T)": 18.77}, "agreement": "They agree on its sign, and span 0.31 eV (2% of ωB97M-V's).", "of_which_eV": {"zero-point": -0.15, "spin–orbit": 0.0}, "dissociation_energy_of_ZrCl(OH)⁺_into_these_in_ωB97M-V_eV": 12.01}, {"dissociative attachment": "e⁻ + ZrCl(OH) → ZrCl⁻ + OH", "eV": {"ωB97M-V": 4.54, "PBE0-D3(BJ)": 4.56, "r²SCAN-D4": 4.61, "B2GP-PLYP-D3(BJ)": 4.71, "CCSD(T)": 4.55}, "agreement": "They agree on its sign, and span 0.17 eV (4% of ωB97M-V's).", "of_which_eV": {"zero-point": -0.12, "spin–orbit": 0.0}, "dissociation_energy_of_ZrCl(OH)⁻_into_these_in_ωB97M-V_eV": 5.63}, {"dissociative attachment": "e⁻ + ZrCl(OH) → ZrCl + OH⁻", "eV": {"ωB97M-V": 3.96, "PBE0-D3(BJ)": 3.93, "r²SCAN-D4": 3.9, "B2GP-PLYP-D3(BJ)": 4.05, "CCSD(T)": 4.07}, "agreement": "They agree on its sign, and span 0.17 eV (4% of ωB97M-V's).", "of_which_eV": {"zero-point": -0.11, "spin–orbit": 0.0}, "dissociation_energy_of_ZrCl(OH)⁻_into_these_in_ωB97M-V_eV": 5.05}, {"ion pair": "e⁻ + ZrCl(OH) → ZrCl⁺ + OH⁻ + e⁻", "eV": {"ωB97M-V": 10.49, "PBE0-D3(BJ)": 10.55, "r²SCAN-D4": 10.57, "B2GP-PLYP-D3(BJ)": 10.51, "CCSD(T)": 10.54}, "agreement": "They agree on its sign, and span 0.08 eV (1% of ωB97M-V's).", "of_which_eV": {"zero-point": -0.11, "spin–orbit": 0.0}}]}], "notes": ["In ωB97M-V the lowest dissociative ionisation here is e⁻ + ZrCl(OH) → Zr(OH)⁺ + Cl + 2 e⁻, at 11.33 eV. It's the lowest in the other methods too.", "In ωB97M-V the lowest dissociative attachment here is e⁻ + ZrCl(OH) → Zr(OH) + Cl⁻, at 1.53 eV. It's the lowest in the other methods too."]}, "structures": [{"species": "ZrCl(OH)", "spin": "triplet", "⟨S²⟩_in_ωB97M-V": 2.0, "spins_relaxed": ["singlet", "triplet"], "electronic_energies_of_other_low_spins_over_this_one_eV": {"singlet": {"ωB97M-V": 0.04, "PBE0-D3(BJ)": 0.14, "r²SCAN-D4": 0.13, "B2GP-PLYP-D3(BJ)": 0.12, "note": "This is a mixture of spins (⟨S²⟩ is 0.79 in ωB97M-V), so the pure singlet's gap may differ much."}}, "starts_relaxed": {"by the learned potential": 50, "by DFT": 10}, "in_ωB97X-D3(BJ)": {"parts": [{"part": "Zr", "count": 1, "Hirshfeld_charge_e": 0.48, "Hirshfeld_spin": 1.94}, {"part": "Cl", "count": 1, "distances_Å": {"Zr–Cl": 2.379}, "Hirshfeld_charge_e": -0.28, "Hirshfeld_spin": 0.04}, {"part": "OH", "count": 1, "distances_Å": {"Zr–O": 1.923}, "Hirshfeld_charge_e": -0.21, "Hirshfeld_spin": 0.03}], "angles_degrees": {"Cl–Zr–O": [145]}, "zero_point_energy_eV": 0.37, "harmonic_wavenumbers_cm⁻¹": "67 376 411 429 696 3984", "atoms_Å": "Zr 0.000 0.000 0.000; Cl -2.183 0.546 -0.773; O 1.301 -1.403 0.191; H 1.742 -2.250 0.161"}}, {"species": "ZrCl(OH)⁺", "spin": "doublet", "⟨S²⟩_in_ωB97M-V": 0.75, "spins_relaxed": ["doublet", "quartet"], "starts_relaxed": {"by the learned potential": 40, "by DFT": 7}, "in_ωB97X-D3(BJ)": {"parts": [{"part": "Zr", "count": 1, "Hirshfeld_charge_e": 1.13, "Hirshfeld_spin": 0.98}, {"part": "Cl", "count": 1, "distances_Å": {"Zr–Cl": 2.267}, "Hirshfeld_charge_e": -0.07, "Hirshfeld_spin": 0.01}, {"part": "OH", "count": 1, "distances_Å": {"Zr–O": 1.843}, "Hirshfeld_charge_e": -0.06, "Hirshfeld_spin": 0.01}], "angles_degrees": {"Cl–Zr–O": [113]}, "zero_point_energy_eV": 0.384, "harmonic_wavenumbers_cm⁻¹": "121 449 460 475 818 3876", "atoms_Å": "Zr 0.000 0.000 0.000; Cl -2.063 -0.189 -0.920; O 0.935 -1.588 0.006; H 1.226 -2.500 -0.100"}}, {"species": "ZrCl(OH)⁻", "spin": "doublet", "⟨S²⟩_in_ωB97M-V": 0.76, "spins_relaxed": ["doublet", "quartet"], "starts_relaxed": {"by the learned potential": 40, "by DFT": 12}, "in_ωB97X-D3(BJ)": {"parts": [{"part": "Zr", "count": 1, "Hirshfeld_charge_e": -0.29, "Hirshfeld_spin": 0.99}, {"part": "Cl", "count": 1, "distances_Å": {"Zr–Cl": 2.453}, "Hirshfeld_charge_e": -0.41, "Hirshfeld_spin": 0.01}, {"part": "OH", "count": 1, "distances_Å": {"Zr–O": 1.96}, "Hirshfeld_charge_e": -0.3, "Hirshfeld_spin": 0.0}], "angles_degrees": {"Cl–Zr–O": [179]}, "zero_point_energy_eV": 0.35, "harmonic_wavenumbers_cm⁻¹": "30 312 314 324 620 4039", "atoms_Å": "Zr 0.000 0.000 0.000; Cl -2.020 1.305 -0.485; O 1.591 -1.062 0.429; H 2.349 -1.586 0.659"}}], "notes_on_the_results": {"doubts": ["The singlet of ZrCl(OH) lies too close to its triplet to be sure of its spin.", "In the reference determinant of B2GP-PLYP-D3(BJ), Zr(OH) is a mixture of spins (⟨S²⟩ is 0.98, against 0.75 for a pure doublet), which makes B2GP-PLYP-D3(BJ) less sure.", "In the reference determinant of B2GP-PLYP-D3(BJ), Zr(OH)⁻ is a mixture of spins (⟨S²⟩ is 2.21, against 2.00 for a pure triplet), which makes B2GP-PLYP-D3(BJ) less sure.", "The doublet of ZrCl lies too close to its quartet to be sure of its spin.", "In the reference determinant of B2GP-PLYP-D3(BJ), ZrCl⁻ is a mixture of spins (⟨S²⟩ is 2.22, against 2.00 for a pure triplet), which makes B2GP-PLYP-D3(BJ) less sure.", "The lowest state of ZrCl(OH)⁺ at the neutral's structure differs from the neutral's by more than one electron's orbital, so a spectrum's first strong band may be another's."]}, "run_times": ["search over shapes, conformers and spins, with the learned potential OrbMol-v2 (4 atoms): 22 s on 4 vCPUs (AMD EPYC).", "ωB97X-D3(BJ) relaxations of a neutral species, with its vibrations, and its single points in four functionals and with spin–orbit coupling, and its ions at that structure, its Hartree–Fock orbitals and its dipole in small fields, in PySCF, 5 runs (1 to 4 atoms): 20 to 515 s each on 4 vCPUs (AMD EPYC).", "CCSD(T) in a quadruple-zeta basis, in PySCF, 3 runs (4 atoms): 191 to 856 s each on 8 vCPUs (AMD EPYC, Intel Xeon).", "search over the ions' shapes, conformers and spins, with the learned potential OrbMol-v2, 2 runs (3 to 4 atoms): 25 to 28 s each on 4 vCPUs (AMD EPYC).", "ωB97X-D3(BJ) relaxations of a cation, with its vibrations, and its single points in four functionals and with spin–orbit coupling, in PySCF, 5 runs (1 to 4 atoms): 14 to 360 s each on 4 vCPUs (AMD EPYC).", "ωB97X-D3(BJ) relaxations of an anion, with its vibrations, and its single points in four functionals and with spin–orbit coupling, in PySCF, 5 runs (1 to 4 atoms): 13 to 433 s each on 4 vCPUs (AMD EPYC).", "CCSD(T) in a quadruple-zeta basis, in PySCF, 12 runs (1 to 3 atoms): 6 to 316 s each on 4 vCPUs (AMD EPYC, Intel Xeon)."]}